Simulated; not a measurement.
{"formula": "K2UMoO6(IO3)2", "space_group": "P2_1/c", "property": "effective masses", "method": {"name": "r²SCAN without spin–orbit coupling or phonons, as the bare bands' conductivity masses, averaged over each edge's carriers at 300 K", "program": "The DFT code and BoltzTraP2 26.3.1"}, "notes": ["A carrier's mass is the harmonic mean over directions.", "The distance to the next band is the least at one k-point, among the states within 0.1 eV of the edge.", "A density-of-states mass gives the effective density of states at 300 K, and can lie under the conductivity mass where a band isn't parabolic.", "Values are capped at 50 mₑ. A heavier mass is only rough, and the interpolation's noise can make it far too light.", "In reality an actinide's 5f bands are much changed by spin–orbit coupling and by correlation, which are left out, so the figures for any edge that is made of them are only a rough guide.", "Coordinates of k are in the reciprocal axes of the conventional cell.", "The remaining notes are on the crystal's structure and ground state.", "Where empty 5f levels set the gap, that in r²SCAN can be far narrower than a hybrid functional's, and we haven't tested it against measurement.", "With spin–orbit coupling a gap in r²SCAN is usually too narrow, so it needn't be nearer the real one than the gap without."], "caution": "Some of these results are doubtful; see the notes after them.", "structure": {"cell": {"a": 11.365, "b": 7.323, "c": 15.844, "beta": 107.73}, "sites": [["K", "4e", -0.0003, 0.2453, 0.0465], ["K", "4e", 0.2415, 0.2415, 0.8578], ["U", "4e", 0.3303, 0.5082, 0.6419], ["Mo", "4e", 0.4199, 0.7467, 0.447], ["I", "4e", 0.0945, 0.7165, 0.73], ["I", "4e", 0.3221, 0.0132, 0.6104], ["O", "4e", 0.0062, 0.6145, 0.7948], ["O", "4e", 0.0112, 0.1859, 0.879], ["O", "4e", 0.1864, 0.018, 0.5163], ["O", "4e", 0.1957, 0.5028, 0.5462], ["O", "4e", 0.1988, 0.5218, 0.7314], ["O", "4e", 0.2813, 0.6801, 0.1696], ["O", "4e", 0.2823, 0.2002, 0.6738], ["O", "4e", 0.3022, 0.6215, 0.3756], ["O", "4e", 0.3923, 0.5243, 0.9241], ["O", "4e", 0.4182, 0.7048, 0.5594], ["O", "4e", 0.4308, 0.1865, 0.0662], ["O", "4e", 0.4657, 0.5132, 0.7365]], "relaxed_in": "r²SCAN", "starting_structure": "a measured one from the Crystallography Open Database"}, "values": {"electron_mass_mₑ": "over 50", "electron_masses_by_direction_mₑ": {"along b": "over 50", "at 7° from c": "over 50", "at 7° from the normal to the bc plane": "over 50"}, "electron_density_of_states_mass_mₑ": 24, "effective_density_of_conduction_states_at_300_K_per_cm3": 3e+21, "conduction_bottom_at": "zone-boundary point k = (0.5, 0, 0)", "distance_to_the_next_conduction_band_eV": 0.0, "hole_mass_mₑ": 5.4, "hole_masses_by_direction_mₑ": {"along b": 1.9, "at 6° from the normal to the bc plane": 48, "at 6° from c": "over 50"}, "hole_density_of_states_mass_mₑ": 6.5, "effective_density_of_valence_states_at_300_K_per_cm3": 4.2e+20, "valence_top_at": "Γ", "distance_to_the_next_valence_band_eV": 0.0}, "ground_state": {"method": "r²SCAN", "program": "dft", "energy_above_hull_meV_per_atom": 0, "magnetic_order": "none"}, "notes_on_the_results": {"notes": ["The conduction band comes within 0.02 eV of its bottom at Γ too.", "Electrons, whose edge lies at the zone-boundary point k = (0.5, 0, 0): 390 mₑ along b, 5300 at 7° from c and 24000 at 7° from the normal to the bc plane, with a harmonic mean of 1100. Their band comes within 0.02 eV of that edge at Γ, where the gap counts as direct. Their density-of-states mass, with all bands and valleys, is 24.4 mₑ. Two bands meet at the edge, to within 5 meV.", "Holes, whose edge lies at Γ: 1.91 mₑ along b, 48.1 at 6° from the normal to the bc plane and 120 at 6° from c, with a harmonic mean of 5.43. Their density-of-states mass, with all bands and valleys, is 6.53 mₑ. At the edge's own wavevector, the next band lies 0.02 eV lower. Among the states within 0.1 eV of the edge, that vertical distance falls to zero.", "The remaining notes are on the crystal's structure and ground state.", "The ground state's band edges weren't searched for again with spin–orbit coupling, so its gap with that may be too wide."], "on_the_method": {"known_error": "We have no test on bands as narrow as its electrons' and holes', whose masses depend strongly on the functional, and whose real carriers often hop as small polarons."}}, "run_times": {"this_property": ["r²SCAN single point with band energies, 7 runs (72 atoms, 8 k-points): from 18 s (bands at 16 k-points) to 2.5 min (bands at 126 k-points) on 16 vCPUs, summing to 11 min.", "BoltzTraP2, band interpolation and Boltzmann transport (72 atoms, 28 bands, 136 irreducible k-points): 4 s on 4 vCPUs (Intel Xeon).", "Together these used 3.0 vCPU-hours."]}}